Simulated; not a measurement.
{"formula": "CrS2", "space_group": "Fd-3m", "property": "magnetocrystalline anisotropy and orbital moments", "method": {"name": "r²SCAN with spin–orbit coupling, by second variation with a local stand-in for r²SCAN's exchange–correlation kernel in the spins' response", "program": "dft", "known_error": "We haven't tested its orbital moments against measurements."}, "notes": ["Orbital moments are means over a site's atoms, within atomic spheres, in second variation, and positive where parallel to the atom's spin.", "The finest k-mesh has 216 points, with 125 empty bands and a smearing of 0.1 eV.", "The remaining notes are on the crystal's structure and ground state.", "Without a U, r²SCAN can turn an insulating sulfide or selenide with moments into a metal, as r²SCAN did GaV₄S₈ in our tests, though most such metals had no gap in HSE06 either.", "r²SCAN can give a metal moments that are too large, or that the real one lacks, and can choose the wrong order."], "caution": "The crystal's structure or ground state is in some doubt; see the notes after the results.", "values": {"anisotropy_constant_MJ_per_m3": null, "spin_magnetisation_T": 0.45, "orbital_moments_μB": {"spins along a": {"Cr": -0.027}}}, "structure": {"origin_choice": 2, "cell": {"a": 9.56}, "sites": [["Cr", "16c", 0, 0, 0], ["S", "32e", 0.2466, 0.2466, 0.2466]], "relaxed_in": "r²SCAN", "starting_structure": "a calculated one from the Materials Project"}, "ground_state": {"method": "r²SCAN", "program": "dft", "energy_above_hull_meV_per_atom": 155, "magnetic_order": "ferromagnetic"}, "notes_on_the_results": {"notes": ["Spin–orbit coupling is added to the collinear state by second variation. In r²SCAN the spin moments within atomic spheres are Cr 2.45, S −0.25 μB.", "The crystal and its order are cubic, so to second order in the coupling no direction is favoured. The fourth-order constant that is left isn't calculated. In a metal it is usually some hundredths of a MJ/m³, but can be much more where an atom has a large orbital moment.", "The remaining notes are on the crystal's structure and ground state.", "The crystal's relaxation began in space group R-3m with 12 atoms in the primitive cell, and ended within 0.03 Å of the higher symmetry of space group Fd-3m.", "The search of magnetic orders also led to another form, with space group F-43m and 18.20 Å³ per atom, which is 8 meV per atom lower.", "Another structure of this formula, one from the Materials Project in space group P-3m1, lies 24 meV per atom below the crystal."]}, "run_times": {"this_property": ["r²SCAN single point with force-theorem magnetic anisotropy (12 atoms, 6×6×6 k-mesh, spin-polarised): 98 s on 4 vCPUs (Intel Xeon)."]}}